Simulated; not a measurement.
{"formula": "KCu2InCl8", "space_group": "P-1", "property": "magnetic ground state among collinear orders", "method": {"name": "r²SCAN+rVV10", "program": "dft", "known_error": "On insulators without a U in our tests, it told rightly whether a magnet has a net moment or is an antiferromagnet in 124 of 135, missed measured ordered moments by 0.4 μB on average, and gave an order to 9 of 22 that really have none. Its competing phases and elements may have used any of our builds. Put on one zero, their energies agreed within 0.13 meV per atom in nine of ten, but about one magnetic run in fifty ended in another state."}, "notes": ["The moments are spins alone, and a site's is that within a sphere whose radius is about 0.4 of its atom's shortest bond.", "A label such as Cl2 counts that element's sites, in the structure's order.", "Without a U, the gap in r²SCAN+rVV10 of a compound with moments on an open d shell can be several times too narrow."], "caution": "Some of these results are doubtful; see the notes after them.", "structure": {"cell": {"a": 6, "b": 7.898, "c": 8.03, "alpha": 105.26, "beta": 110.16, "gamma": 103.79}, "sites": [["K", "1a", 0, 0, 0], ["Cu", "2i", 0.38, 0.3072, 0.8031], ["In", "1f", 0.5, 0, 0.5], ["Cl", "2i", 0.0915, 0.7509, 0.2433], ["Cl", "2i", 0.3193, 0.2571, 0.491], ["Cl", "2i", 0.5224, 0.379, 0.1256], ["Cl", "2i", 0.358, 0.002, 0.7642]], "relaxed_in": "r²SCAN+rVV10", "starting_structure": "a calculated one from the Alexandria database"}, "values": {"magnetic_order": "antiferromagnetic", "kind_of_order_is_decided_in_this_method": true, "net_moment_μB_per_formula_unit": 0.0, "site_moments_μB": {"Cu": [0.58, -0.58], "Cl2": [0.07, -0.07], "Cl3": [0.18, -0.18], "Cl4": [0.08, -0.08]}, "list_of_orders": [{"order": "the ground state's order (spins opposed in none of the Cu–Cu pairs at 3.32 Å, all at 5.45 Å, all at 6.00 Å and all at 6.62 Å)", "energy_meV_per_magnetic_atom": -6.2}, {"order": "spins opposed in none of the Cu–Cu pairs at 3.32 Å, none at 5.45 Å, none at 6.00 Å and all at 6.62 Å", "energy_meV_per_magnetic_atom": -6.1}, {"order": "spins opposed in none of the Cu–Cu pairs at 3.32 Å, none at 5.45 Å, all at 6.00 Å and all at 6.62 Å", "energy_meV_per_magnetic_atom": -6.1}, {"order": "spins opposed in none of the Cu–Cu pairs at 3.32 Å, all at 5.45 Å, none at 6.00 Å and all at 6.62 Å", "energy_meV_per_magnetic_atom": -6.0}, {"order": "parallel spins", "energy_meV_per_magnetic_atom": 0}, {"order": "spins opposed in all of the Cu–Cu pairs at 3.32 Å, none at 5.45 Å, all at 6.00 Å and none at 6.62 Å", "energy_meV_per_magnetic_atom": 3.6}]}, "ground_state": {"method": "r²SCAN+rVV10", "program": "dft", "energy_above_hull_meV_per_atom": 53}, "notes_on_the_results": {"notes": ["By their coarse meshes of k-points, the list's energies can be several meV off.", "The crystal's relaxation moved far from the starting structure.", "Spins are parallel out to 3.32 Å, and opposed in all of the Cu–Cu pairs at 5.45 Å and in all at 6.00 Å. The spins form (−1 1 1) layers 2.1 to 2.4 Å apart, two up and two down.", "This is the lowest state found from 22 collinear starts. The list's distances and energies, per Cu, are from rougher runs with fewer k-points, on the structure relaxed from parallel spins. With the full k-points, and relaxed only where that promised a gain, this state lies 6.2 meV per Cu below parallel spins. Relaxing this order promised next to no gain, so its structure is the one to which the parallel start relaxed. The list leaves out further states, from −2.5 up."]}}